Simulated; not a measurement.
{"formula": "AuAsOS", "space_group": "P2_1", "property": "point defect", "of": {"defect": "Cr on As's site", "site_is_one_of": [["As", "2a", 0.0335, 0.7502, 0.5926], ["As", "2a", 0.452, 0.3899, 0.7046]]}, "method": {"name": "r²SCAN supercell at one k-point, searched from several starting structures in PBEsol, corrected for its size, and set against HSE06's band edges", "program": "VASP 6.6.1, with our DFT code for the band edges and the permittivity, and pydefect 0.10.1 for the correction", "known_error": "Twenty-nine levels of Ti to Cu, nearly all in tetrahedral semiconductors, were 0.2 eV from measured ones on average, but both in gaps of over 3.5 eV were 0.8 too high; formation energies were 0.5 eV off for Schottky and Frenkel pairs, nearly all in halides, and a like calculation of neutral oxygen vacancies was 0.8 eV off."}, "notes": ["Charges from +3 to −1 were calculated, in a supercell of 64 atoms whose images lie 11.3 Å apart. There, at one mean-value k-point, away from Γ, VASP relaxed 28 defect structures with PBEsol, and then, with r²SCAN, the best at each charge that the defect held. A relaxation stops, often at its first step in the second functional, once it is predicted to gain under 4 meV more in the first or 8 meV in the second, and that gain is counted. One that runs out of steps may have up to 50 meV left. The size correction (after Kumagai and Oba) uses a static permittivity of 6.1 to 8.6 by axis.", "The band edges are HSE06's, by our DFT code, 2.9 eV apart. Aligned by the mean electrostatic potential, HSE06's valence-band top lies 0.32 eV below r²SCAN's, and its conduction-band bottom 0.25 eV above r²SCAN's, whose gap is 2.29 eV with the supercell's settings. These values leave out spin–orbit coupling, which narrows the ground state's gap by 0.14 eV. Unless it is said below, a deep level stays put while those edges move, so its depth changes by that edge's shift.", "Only the nearest neighbours are listed, so longer bonds may be left out.", "The remaining notes are on the crystal's structure and ground state.", "In our tests on compounds of Rh, Ir, Pd, Pt or Au with oxygen or a halogen, the gap in r²SCAN was typically 30 to 50% narrower than HSE06's, which may itself be too wide.", "With spin–orbit coupling a gap in r²SCAN is usually too narrow, so it needn't be nearer the real one than the gap without."], "caution": "Some of these results are doubtful; see the notes after them.", "values": {"stable_charges": null, "transition_levels": null, "formation_energy_with_fermi_level_at_valence_band_top_eV": null, "formation_energy_with_fermi_level_in_mid_gap_eV": null}, "structure": {"cell": {"a": 6.607, "b": 4.559, "c": 12.325, "beta": 98.16}, "sites": [["Au", "2a", 0.0544, 0, 0.1866], ["Au", "2a", 0.3406, 0.2102, -0.0003], ["As", "2a", 0.0335, 0.7502, 0.5926], ["As", "2a", 0.452, 0.3899, 0.7046], ["O", "2a", 0.0804, -0.077, 0.466], ["O", "2a", 0.2971, 0.6286, 0.6151], ["S", "2a", 0.2229, 0.2003, 0.8141], ["S", "2a", 0.3598, 0.2465, 0.1874]], "relaxed_in": "r²SCAN", "starting_structure": "a calculated one from the Open Quantum Materials Database"}, "ground_state": {"method": "r²SCAN", "program": "our DFT code", "energy_above_hull_meV_per_atom": 65, "magnetic_order": "none"}, "notes_on_the_results": {"notes": ["The defect's levels aren't settled, since at a charge of +3 the whole cell rearranged. Started from the same rearrangement, the perfect supercell gains nothing that matters in PBEsol, so the rearrangement is the defect's own, and reaches too far for this cell.", "The study goes on without counting those runs of the defect, so none of the numbers below is settled. That leaves no calculated state at a charge of +3, though one there may be stable. It may lie far lower, so any formation energy below may be far too high, and any charge beyond those that were calculated is a guess. As the Fermi level rises through the gap, the defect's charge goes from +1 to 0, then −1. (+1/0) lies 0.33 eV above the valence-band top and 2.54 eV below the conduction-band bottom. (0/−1) lies 2.06 eV above the valence-band top and 0.81 eV below the conduction-band bottom.", "At a charge of +1, with two unpaired electrons and 92% of the atoms' spin on one Cr, it has 3 O at 1.71 to 1.77 Å, where As had 3 O at 1.78 to 1.81 Å, and lies 0.4 Å off the site, and one O atom has moved 1.2 Å off its site. At a charge of 0, with three unpaired electrons and 94% of the atoms' spin on one Cr, it has 3 O at 1.78 to 1.83 Å, where As had 3 O at 1.78 to 1.81 Å, and lies 0.5 Å off the site, and one O atom has moved 1.6 Å off its site. At a charge of −1, with four unpaired electrons and 97% of the atoms' spin on one Cr, it has 3 O at 1.91 to 1.98 Å, where As had 3 O at 1.78 to 1.81 Å, and lies 0.3 Å off the site, and one O atom has moved 0.9 Å off its site.", "Formation energy, not settled: 2.05 eV with the Fermi level in mid-gap (1.72 eV at the valence-band top and 1.24 eV at the conduction-band bottom), under the conditions of growth that favour the defect most, with chemical potentials, counted from the elements at 0 K, of −3.17 eV for Cr and −0.24 eV for As, in equilibrium with solid As₂O₃ from the Materials Project and solid Cr₂O₃ from the Materials Project. These energies put the crystal 65 meV per atom above its competing phases of other formulas, so it is taken as level with them, which narrows the chemical potentials' range or fixes them.", "At a charge of −1 the defect can capture a hole from the valence-band top, which frees 2.06 eV. Its luminescence isn't settled, since its levels aren't, so these numbers are only for information. The atoms then rearrange, by 18.9 amu^½ Å in mass-weighted distance, and give 1.16 eV to phonons, so the emission peaks at 0.90 eV. Of that relaxation, 0.07 eV is the correction for the cell's size, mostly for the ions' polarisation beyond it. The motion and its forces are only those within the cell. An atom moves by 1.5 Å or more, so that distance is too long if a like site lies nearer. By the forces that set off that motion, the phonons' mean energy is 43 meV, and so the Huang–Rhys factor is 27. That makes the band 0.53 eV wide at half its height in the cold, and 0.64 eV at 300 K. The two states' parabolas cross 0.17 eV up, which is the classical barrier to capture without light. Any error in HSE06's gap passes into these energies.", "At a charge of +3, +1, 0 and −1 at least one starting structure didn't settle, or rearranged the whole cell, and is left out. It didn't settle on every site, so a lower one may have been missed. Where Cr has a partly filled d or f shell, its levels are less sure, since r²SCAN misplaces such a shell.", "These further numbers aren't settled. A state at a charge of +3 isn't counted, since the whole cell rearranged. If it is counted, then by r²SCAN's own states, at +3, +2, +1, 0 and −1, the uncounted state at a charge of +3 misses being stable by 1.27 eV.", "The remaining notes are on the crystal's structure and ground state.", "The crystal's relaxation moved far from the starting structure."]}, "run_times": {"this_property": ["Our DFT code, r²SCAN single point (16 atoms, 32 k-points): 29 s on 4 vCPUs (Intel Xeon).", "Our DFT code, HSE06 single point with band energies (16 atoms, 32 k-points, bands at 6 k-points): 2.5 min on 16 vCPUs (AMD EPYC).", "Our DFT code, r²SCAN single point with band energies (16 atoms, 70 k-points, bands at 4 k-points): 69 s on 4 vCPUs (Intel Xeon).", "Our DFT code, r²SCAN DFPT Γ-point phonons, permittivity and Born charges with their ground state (16 atoms, 40 k-points, further k-points of its own for the field's response): 53 s on 16 vCPUs (AMD EPYC).", "pydefect, finite-size charge corrections, 25 runs: 2 to 4 s each on 4 vCPUs, summing to 61 s.", "Its runs, timed or not, include those on the perfect crystal, and any on an element, but not those behind its hull of competing phases."]}}